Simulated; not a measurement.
{"formula": "Tl6SI4", "space_group": "P4/mnc", "property": "band gap under pressure", "method": {"name": "r²SCAN+rVV10, from cells of slightly less and more volume with the shape and atoms relaxed, at 0 K", "program": "dft", "known_error": "In our tests of r²SCAN on nine mostly stiff crystals without moments, the gap's dE/d ln V was on average 1.0 eV from the measured one and its dE/dP 7 meV per GPa, though a soft crystal's error per GPa can be many times that."}, "notes": ["The slopes leave out spin–orbit coupling, which can change them.", "The remaining notes are on the crystal's structure and ground state.", "Without spin–orbit coupling, the gap in r²SCAN+rVV10 of a halide of Tl or Pb is typically about 10% too narrow.", "With spin–orbit coupling a gap in r²SCAN+rVV10 is usually too narrow, so it needn't be nearer the real one than the gap without."], "caution": "The crystal's structure or ground state is in some doubt; see the notes after the results.", "values": {"gap_slope_with_pressure_meV_per_GPa": -186, "gap_slope_with_log_volume_eV": 2.94, "least_direct_gap_slope_with_log_volume_eV": 2.94, "hydrostatic_bulk_modulus_GPa": 15.8}, "structure": {"cell": {"a": 9.123, "c": 9.635}, "sites": [["Tl", "4e", 0, 0, 0.2999], ["Tl", "8h", 0.1086, 0.3106, 0], ["S", "2a", 0, 0, 0], ["I", "8g", 0.1623, 0.6623, 0.25]], "relaxed_in": "r²SCAN+rVV10", "starting_structure": "a measured one from the Crystallography Open Database"}, "ground_state": {"method": "r²SCAN+rVV10", "program": "dft", "energy_above_hull_meV_per_atom": 0, "band_gap_eV": 1.75, "band_gap_with_spin_orbit_eV": 1.51, "magnetic_order": "none"}, "notes_on_the_results": {"notes": ["With 2% less and more volume (steps of 0.02 in ln V), and the shape and atoms relaxed, the pressure changes by +0.33 and −0.30 GPa, which is a bulk modulus of 15.8 GPa. Each 1% of volume changes a by 0.35% and c by 0.29%.", "The r²SCAN+rVV10 gap changes by −59 meV when squeezed and by +58 meV when stretched, so dE/d ln V is 2.94 eV and dE/dP is −185.5 meV per GPa.", "The gap stays direct, so the least direct gap has nearly the same slope.", "The remaining notes are on the crystal's structure and ground state.", "The ground state's band edges weren't searched for again with spin–orbit coupling, so its gap with that may be too wide."]}, "run_times": {"this_property": ["r²SCAN+rVV10 relaxation in a fixed cell, 5 runs (22 atoms, 54 k-points): from 13 s (1 step) to 34 s (4 steps) on 16 vCPUs (AMD EPYC), summing to 1.9 min.", "r²SCAN+rVV10 single point with band energies, 3 runs (22 atoms, 3×3×3 k-mesh, bands at 25 k-points): 14 to 16 s each on 16 vCPUs (AMD EPYC), summing to 45 s.", "Together these used 42 vCPU-minutes."]}}